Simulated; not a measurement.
{"formula": "Fe2As", "space_group": "P4/nmm", "property": "the elastic constants, and the bulk, shear and Young's moduli", "method": {"name": "small strains, starting from the crystal as relaxed in r²SCAN+rVV10", "program": "our DFT code", "run_in": "r²SCAN+rVV10", "as_run": ["Our DFT code strained the relaxed crystal, in r²SCAN+rVV10."], "in_general": "The cell is strained slightly along each independent direction, its atoms are relaxed, and the elastic constants are read from the stresses, in the ground state's own method and magnetic order. The moduli are Hill's means for a dense polycrystal at 0 K. They say how a perfect crystal gives at first, and nothing of when it yields or breaks. Our DFT code, VASP or ABINIT gives the forces and stresses, and our own scripts fit the constants to them. Outside our DFT code they also relax the atoms, and they correct VASP's stress for its cutoff."}, "notes": ["Our DFT code strained the relaxed crystal, in r²SCAN+rVV10."], "structure": {"origin_choice": 2, "cell": {"a": 3.81, "c": 5.697}, "sites": [["Fe", "2a", 0.75, 0.25, 0], ["Fe", "2c", 0.25, 0.25, 0.281], ["As", "2c", 0.25, 0.25, 0.7179]], "relaxed_in": "r²SCAN+rVV10", "starting_structure": "a measured one from the Crystallography Open Database"}, "values": {"bulk_modulus_in_GPa": 111, "shear_modulus_in_GPa": 32, "Young's_modulus_in_GPa": 89}, "notes_on_the_results": {"notes": ["Elastic constants in GPa (atoms relaxed under strains of about 2%, x along a and y in the plane of a and b): C₁₁ = 151, C₁₂ = 77.3, C₁₃ = 88.4, C₃₃ = 208, C₄₄ = 19.2, C₆₆ = 54.7.", "A polycrystal, by Hill's mean: bulk modulus 111 GPa, shear modulus 32.5 GPa, Young's modulus 88.8 GPa, Poisson's ratio 0.37."]}, "run_times": {"this_calculation": ["Our DFT code, r²SCAN+rVV10 relaxation in a fixed cell for the elastic constants, 5 runs (12 atoms, 1,944 k-points, spin-polarised): from 64 s (2 steps) to 7.7 min (5 steps) on 16 vCPUs (AMD EPYC), summing to 23 min."]}}